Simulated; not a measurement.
{"material": "amorphous B₆₉Ca₂₁Si₁₀ oxide", "nominal_atomic_percent": {"B": 28.22, "Ca": 8.59, "O": 59.1, "Si": 4.09}, "how_its_cells_were_made": "The learned potential PET-MAD-S 1.6 cooled 6 melts of about 99 atoms (starting temperature 2900 to 3200 K) at 81 to 89 K/ps, with its pressure corrected to DFT's, to 45% of their starting temperature, and then to 300 K in a few ps. VASP, in r²SCAN+rVV10 without spin, then relaxed each glass's atoms and volume at 0 K. Springs kept the hot anions from pairing. So fast a quench leaves more disorder than a real glass has, and the composition may really crystallise or unmix.", "cell": "Number 5 of 6. One cell's values scatter about the glass's.", "atoms_in_the_cell": {"B": 28, "Ca": 9, "O": 59, "Si": 4}, "structure": {"method": "A learned potential's quench, last relaxed in r²SCAN+rVV10 by our DFT code.", "cubic_cell_side_angstrom": 10.743, "positions_angstrom": {"B": [[6.99, 7.3, 4.14], [10.38, 6.02, 6.56], [7.68, 5.62, 2.4], [9.5, 9.3, 1.81], [0.81, 7.83, 4.03], [2.94, 3.92, 3.31], [2.01, 8.02, 8.54], [0.32, 6.38, 8.82], [4.4, 0.63, 6.39], [1.64, 5.91, 2.49], [8.15, 3.05, 7.53], [2.32, 1.13, 9.33], [8.41, 1.21, 6.2], [10.09, 10.31, 6.53], [5.31, 6.5, 5.8], [7.91, 3.13, 2.4], [2.78, 10.26, 7.6], [2.73, 3.45, 9.36], [6.53, 1.76, 0.72], [0.66, 1.19, 5.26], [8.64, 9.26, 8.26], [5.88, 9.4, 2.96], [6.28, 2.27, 6.18], [5.22, 8.77, 0.67], [4.09, 2.59, 5.13], [2.53, 0.61, 0.91], [7.69, 6.28, 10.73], [9.34, 7.47, 4.91]], "Ca": [[0.42, 3.4, 7.75], [2.49, 6.31, 10.65], [10.47, 4.28, 4.17], [6.7, 9.55, 5.86], [5.33, 7.57, 8.92], [7.63, 5.94, 7.48], [3.06, 5.5, 6.67], [8.28, 0.68, 3.41], [4.92, 6.23, 2.59]], "O": [[4.35, 6.22, 4.91], [0.79, 5.22, 9.21], [3.04, 1.76, 1.42], [7.14, 6.43, 1.26], [1.12, 0.84, 3.99], [6.82, 3.14, 7.19], [3.61, 1.37, 5.57], [10.53, 8.17, 4.9], [4.41, 7.78, 0.32], [1.83, 10.49, 1.67], [2.51, 0.81, 8.03], [10.02, 8.1, 1.56], [8.65, 9.79, 9.54], [1.98, 9.28, 8.04], [10.12, 6.58, 7.78], [8.93, 4.07, 7.84], [5.66, 0.98, 6.74], [1.74, 4.44, 3.0], [8.28, 8.03, 4.29], [9.1, 6.24, 10.68], [1.81, 2.38, 9.62], [7.05, 5.98, 3.64], [7.35, 1.95, 1.79], [6.91, 0.8, 10.57], [6.31, 10.38, 3.78], [2.83, 6.4, 2.09], [0.89, 7.6, 9.27], [3.91, 10.13, 6.83], [6.28, 9.04, 10.49], [10.18, 10.18, 2.65], [6.09, 8.08, 3.26], [6.45, 7.28, 5.5], [3.15, 3.42, 4.56], [2.91, 3.85, 8.13], [8.94, 2.88, 3.22], [0.53, 0.09, 6.16], [5.36, 2.97, 5.34], [5.29, 6.14, 7.13], [3.06, 7.19, 8.42], [8.77, 1.75, 7.38], [9.15, 5.75, 2.54], [5.2, 9.63, 1.76], [3.36, 3.94, 10.53], [0.3, 2.42, 5.59], [8.3, 9.82, 1.37], [7.58, 8.64, 7.72], [7.43, 1.7, 5.4], [9.84, 9.52, 7.58], [8.95, 0.01, 5.76], [0.93, 6.55, 3.64], [5.4, 2.49, 0.5], [0.66, 5.23, 6.24], [4.02, 3.88, 2.39], [7.29, 4.26, 2.05], [0.68, 5.89, 1.31], [9.31, 6.26, 5.61], [2.68, 0.28, 10.32], [6.97, 6.24, 9.61], [1.6, 8.88, 3.63]], "Si": [[9.93, 6.47, 1.32], [1.05, 10.28, 3.05], [7.54, 10.05, 10.67], [3.97, 3.01, 1.01]]}}, "density": {"method": "The volume that VASP's r²SCAN+rVV10 gave after the learned potential's quench.", "known_error": "It was 4% from the measured density (root mean square) in 45 oxide glasses and dense films.", "g_per_cm3": 2.3}, "thermal_conductivity": {"method": "Calculated by the harmonic theory of Allen and Feldman, in r²SCAN+rVV10 without spin, by our plane-wave PAW DFT code. That relaxed the cell's atoms again at its volume, to 0.003 eV/Å, and found its force constants by perturbation theory, at 500 eV and Γ. They were interpolated to 4×4×4 wavevectors, with the long-ranged forces of the Born charges. A mode's diffusivity sums its couplings to the others by the heat flux, and we gave that sum's delta function a Gaussian's standard deviation of 1.8 meV, which is four spacings of the lower half of the modes. The modes have Bose–Einstein statistics, and the structure is frozen at every temperature. Anharmonicity, the long free paths of sound waves, any electrons' heat and a film's interfaces are left out.", "known_error": "It usually reads low, and it failed its check on films. For about 55 bulk oxide glasses at room temperature, it gave a median 0.8 of the measured value, and 0.65 to 1.1 for eight in ten. About a quarter of those were measured as diffusivities, which we multiplied by our own heat capacities. For 19 oxide and nitride films the median was 0.8 too, but that range was 0.5 to 1.6, and it predicted the changes between one laboratory's films no better than assuming none. In–Zn and In–Ga–Zn oxides read 0.45 to 0.75, and no oxide of Hf or Zr could be checked. Other temperatures are nearly unchecked, and the cold values can be much lower still, as Si₃N₄'s was at 100 K.", "cautions": ["Some of these results are doubtful; see the notes after them."], "at_300_k_w_per_m_k": 0.642, "along_x_y_and_z_at_300_k_w_per_m_k": [0.653, 0.61, 0.664], "by_temperature_w_per_m_k": {"100 K": 0.351, "150 K": 0.461, "200 K": 0.538, "250 K": 0.596, "300 K": 0.642, "400 K": 0.714, "500 K": 0.765, "600 K": 0.802}, "notes_on_the_results": {"cautions": ["In this cell, some interpolated modes away from Γ are imaginary, and are left out."]}}, "dielectric_response": {"method": "Perturbation theory in r²SCAN+rVV10 by our DFT code, on a shifted 2×2×2 mesh, with the ions' part from the harmonic modes at Γ. One soft mode can dominate that part in a cell.", "known_error": "These weren't themselves checked against measurements. In 356 oxide cells both constants were a median 2% above those of a method in VASP, whose static constant erred by about 25% against measured oxides. That one was 1.6 to 1.8 times too high for five of nine films with much La or Zr, and only 0.4 to 0.6 of the four highest measured constants, those of Nb₂O₅, SrTa₂O₆, LaLuO₃ and a bismuth borate.", "electronic_dielectric_constant": 2.4, "static_dielectric_constant": 5.75, "mean_born_charges_e": {"B": 2.18, "Ca": 2.35, "O": -1.62, "Si": 3.32}}, "run_times": ["r²SCAN+rVV10 relaxation, perturbation theory with a field and Allen–Feldman sums in our DFT code (100 atoms): 392 s on 16 vCPUs (AMD EPYC)."]}